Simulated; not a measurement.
{"formula": "LaBi3Se6", "space_group": "P2_1/m", "property": "band gap under pressure", "method": {"name": "r²SCAN+rVV10, from cells of slightly less and more volume with the shape and atoms relaxed, at 0 K", "program": "dft", "known_error": "In our tests of r²SCAN on nine mostly stiff crystals without moments, the gap's dE/d ln V was on average 1.0 eV from the measured one and its dE/dP 7 meV per GPa, though a soft crystal's error per GPa can be many times that."}, "notes": ["The remaining notes are on the crystal's structure and ground state.", "Without spin–orbit coupling, the gap in r²SCAN+rVV10 of a compound of Pb, Bi or Po can be far wider than the real one, as it is in PbTe and Bi₂Te₃.", "With spin–orbit coupling a gap in r²SCAN+rVV10 is usually too narrow, so it needn't be nearer the real one than the gap without."], "caution": "Some of these results are doubtful; see the notes after them.", "structure": {"cell": {"a": 12.213, "b": 4.164, "c": 12.117, "beta": 108.36}, "sites": [["La", "2e", 0.1918, 0.25, 0.0419], ["Bi", "2e", 0.3385, 0.25, 0.4434], ["Bi", "2e", 0.5978, 0.25, 0.1505], ["Bi", "2e", 0.9711, 0.25, 0.6905], ["Se", "2e", 0.1193, 0.25, 0.4758], ["Se", "2e", 0.2439, 0.25, 0.8015], ["Se", "2e", 0.5723, 0.25, 0.3958], ["Se", "2e", 0.6065, 0.25, 0.9229], ["Se", "2e", 0.7701, 0.25, 0.7508], ["Se", "2e", 0.9669, 0.25, 0.1111]], "relaxed_in": "r²SCAN+rVV10", "starting_structure": "a calculated one from the Alexandria database"}, "values": {"gap_slope_with_pressure_meV_per_GPa": -1.3, "gap_slope_with_log_volume_eV": 0.05, "least_direct_gap_slope_with_log_volume_eV": -0.95, "hydrostatic_bulk_modulus_GPa": 39.2}, "ground_state": {"method": "r²SCAN+rVV10", "program": "dft", "energy_above_hull_meV_per_atom": 3, "band_gap_eV": 1.3, "band_gap_with_spin_orbit_eV": 0.58, "magnetic_order": "none"}, "notes_on_the_results": {"notes": ["With 2% less and more volume (steps of 0.02 in ln V), and the shape and atoms relaxed, the pressure changes by +0.86 and −0.71 GPa, which is a bulk modulus of 39.2 GPa. Each 1% of volume changes a by 0.23%, b by 0.24% and c by 0.54%, and the angles too.", "The r²SCAN+rVV10 gap changes by −4 meV when squeezed and by −2 meV when stretched, so dE/d ln V is 0.05 eV and dE/dP is −1.3 meV per GPa. The two sides differ, so that slope is rough.", "The least direct gap changes by +18 meV when squeezed and by −20 meV when stretched, so its dE/d ln V is −0.95 eV and its dE/dP is 24.2 meV per GPa.", "A slope of under 1 eV in the volume is within the method's error, so even its sign is unsure.", "Spin–orbit coupling more than halves the gap in r²SCAN+rVV10, so these values, which leave it out, may be far off.", "The remaining notes are on the crystal's structure and ground state.", "The ground state's band edges weren't searched for again with spin–orbit coupling, so its gap with that may be too wide."]}, "run_times": {"this_property": ["r²SCAN+rVV10 relaxation in a fixed cell, 9 runs (20 atoms, 81 k-points): from 27 s (4 steps) to 60 s (6 steps) on 16 vCPUs, summing to 6.7 min.", "r²SCAN+rVV10 single point with band energies, 3 runs (20 atoms, 18 k-points): from 16 s (bands at 52 k-points) to 34 s (bands at 51 k-points) on 16 vCPUs, summing to 68 s.", "Together these used 2.1 vCPU-hours."]}}